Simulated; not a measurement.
{"formula": "RbNa8Ga3P6", "space_group": "Pnma", "property": "relaxed structure and formation energy", "method": {"name": "r²SCAN", "program": "dft", "known_error": "On compounds other than oxides and halides in our tests, it missed measured formation enthalpies by 0.06 eV per atom and volumes by 1.6% on average. Its competing phases and elements may have used any of our builds. Put on one zero, their energies agreed within 0.13 meV per atom in nine of ten, but about one magnetic run in fifty ended in another state."}, "notes": ["A learned potential took the relaxation's first steps, and DFT finished it. No distortion of lower symmetry was looked for, except any that an order of spins or orbitals brings, so the crystal may be unstable against one.", "The hull is built from a list of measured and predicted phases of these elements, in the same method. Most of those were relaxed by a learned potential and then loosely by DFT, which in a few left the potential's cell as it was.", "A label such as Na1 counts that element's sites, in the structure's order.", "Our list of phases has no other structure of this formula, so none was compared.", "The gap in r²SCAN is typically 20 to 30% too narrow, by our tests."], "values": {"formation_energy_eV_per_atom": -0.561, "energy_above_hull_meV_per_atom": 0, "cohesive_energy_eV_per_atom": 2.68, "band_gap_eV": 1.11, "gap_is_direct": false, "least_direct_gap_eV": 1.33, "density_g_per_cm3": 2.61, "volume_Å3_per_atom": 23.53, "magnetic_order": "none", "dimensions_of_bonding": 3, "is_polar": false, "nearest_neighbours_Å": {"Ga–P": 2.24, "Na–P": 2.9, "Na–Ga": 3.16, "Rb–P": 3.48}, "neighbours": {"Rb": "6 P (2 at 3.48, 2 at 3.51 and 2 at 3.62 Å) [RbP₆ trigonal prism]", "Na1 and Na8": "5 P at 2.90 to 3.25 Å, 2 Ga at 3.16 to 3.20 Å and 7 Na at 3.38 to 3.97 Å", "Na2": "4 P (2 at 2.92, 1 at 2.97 and 1 at 3.06 Å) [NaP₄ tetrahedron]", "Na3": "4 P (2 at 2.90, 1 at 2.91 and 1 at 3.02 Å) [NaP₄ tetrahedron]", "Na4 and Na7": "5 P at 2.90 to 3.30 Å, 2 Ga at 3.16 to 3.19 Å and 6 Na at 3.39 to 3.87 Å", "Na5": "6 Ga (4 at 3.24 and 2 at 3.26 Å), 6 P (2 at 3.25, 2 at 3.30 and 2 at 3.38 Å) and 5 Na at 3.73 to 3.97 Å [NaP₆ trigonal prism]", "Na6": "5 P (1 at 2.91, 2 at 3.09 and 2 at 3.25 Å), 2 Ga at 3.21 Å and 8 Na at 3.47 to 3.86 Å", "Ga1 and Ga2": "3 P at 2.24 to 2.31 Å and 6 Na at 3.16 to 3.26 Å [GaP₃ trigonal plane]", "Ga3": "3 P (1 at 2.26 and 2 at 2.33 Å) and 4 Na (2 at 3.19 and 2 at 3.24 Å) [GaP₃ trigonal plane]", "P1 and P5": "1 Ga at 2.24 to 2.26 Å, 6 Na at 2.91 to 3.19 Å and 2 Rb at 3.48 to 3.62 Å", "P2 and P3": "2 Ga at 2.29 to 2.33 Å (114 to 118° apart) and 7 Na at 2.91 to 3.38 Å", "P4": "1 Ga at 2.25 Å and 8 Na (4 at 2.90, 2 at 3.15 and 2 at 3.25 Å)", "P6": "2 Ga at 2.30 and 2.33 Å (116° apart), 5 Na (1 at 3.02, 2 at 3.23 and 2 at 3.30 Å) and 2 Rb at 3.51 Å"}, "shortest_distances_of_other_pairs_Å": {"Rb–Ga": 3.66, "Rb–Na": 3.69, "Ga–Ga": 3.85}, "lowest_mixture_of_other_formulas": [{"formula": "Na3GaP2", "space_group": "P2_1/c", "share_of_atoms": 0.833, "formation_energy_eV_per_atom": -0.542, "structure_is_by_analogy": true}, {"formula": "Rb2NaGaP2", "space_group": "Ibam", "share_of_atoms": 0.167, "formation_energy_eV_per_atom": -0.587, "structure_is_from": "OQMD"}], "energy_above_that_mixture_meV_per_atom": -11}, "measured": ["Measured at 200 K: a = 22.276 Å, b = 4.695 Å and c = 16.356 Å (He et al., Crystals, 2012; COD 1508444). The relaxed volume is 1.0% smaller. In the measured cell, the relaxed fractional coordinates put every atom within 0.03 Å of its measured place.", "Measured on Na8RbGa3P6 (phase not stated): density 2.58 g/cm³ (single crystal, 200 K, orthorhombic, X-ray density).", "Measured: volume 23.76 Å³/atom (200 K, diffraction)."], "structure": {"cell": {"a": 22.242, "b": 4.661, "c": 16.337}, "sites": [["Rb", "4c", 0.0005, 0.25, 0.1921], ["Na", "4c", 0.0404, 0.25, 0.4433], ["Na", "4c", 0.0521, 0.25, 0.9676], ["Na", "4c", 0.0568, 0.25, 0.6492], ["Na", "4c", 0.1807, 0.25, 0.079], ["Na", "4c", 0.1811, 0.25, 0.3075], ["Na", "4c", 0.1915, 0.25, 0.5424], ["Na", "4c", 0.3366, 0.25, 0.2006], ["Na", "4c", 0.3398, 0.25, 0.4192], ["Ga", "4c", 0.2163, 0.25, 0.8092], ["Ga", "4c", 0.3643, 0.25, 0.931], ["Ga", "4c", 0.3727, 0.25, 0.6905], ["P", "4c", 0.1158, 0.25, 0.8081], ["P", "4c", 0.2613, 0.25, 0.9357], ["P", "4c", 0.2681, 0.25, 0.6868], ["P", "4c", 0.4102, 0.25, 0.054], ["P", "4c", 0.4165, 0.25, 0.566], ["P", "4c", 0.4235, 0.25, 0.8154]], "relaxed_in": "r²SCAN", "before_relaxation": {"source": "a measured one from the Crystallography Open Database", "space_group": "Pnma", "cell": {"a": 22.276, "b": 4.695, "c": 16.356}, "sites": [["Rb", "4c", 0.0004, 0.25, 0.192], ["Na", "4c", 0.0392, 0.25, 0.4432], ["Na", "4c", 0.0519, 0.25, 0.9674], ["Na", "4c", 0.0565, 0.25, 0.6491], ["Na", "4c", 0.181, 0.25, 0.0778], ["Na", "4c", 0.1809, 0.25, 0.3073], ["Na", "4c", 0.1922, 0.25, 0.5439], ["Na", "4c", 0.337, 0.25, 0.1997], ["Na", "4c", 0.3407, 0.25, 0.42], ["Ga", "4c", 0.2162, 0.25, 0.8091], ["Ga", "4c", 0.3647, 0.25, 0.931], ["Ga", "4c", 0.373, 0.25, 0.6904], ["P", "4c", 0.1154, 0.25, 0.808], ["P", "4c", 0.2615, 0.25, 0.9357], ["P", "4c", 0.2684, 0.25, 0.6869], ["P", "4c", 0.4102, 0.25, 0.0544], ["P", "4c", 0.4172, 0.25, 0.5661], ["P", "4c", 0.424, 0.25, 0.8152]]}}, "notes_on_the_results": {"notes": ["Through its 4 to 6 P, each Na shares faces with 0 to 2 Na, edges with 5 to 10 Na and 0 to 6 Ga, and corners with 9 to 16 Na (Na–P–Na 106 to 145°) and 0 to 5 Ga. Through their 3 P, Ga1 and Ga2 each share edges with 6 Na, and corners with 8 Na and 2 Ga (Ga–P–Ga 114 to 118°). Through its 3 P, Ga3 shares edges with 4 Na, and corners with 10 Na and 2 Ga (Ga–P–Ga 116 to 118°). That count leaves out Rb.", "The formation energy is relative to bcc Rb, bcc Na, α-Ga and black P (measured enthalpies usually start from red P or else from white P, which lies higher).", "The relaxed crystal is itself among the listed phases, one from the Materials Project, and the Materials Project or the COD lists a sample in its space group.", "No moments survive from a start with parallel spins.", "The band gap is indirect, from Γ to the zone-boundary point k = (0, 0.5, 0.5). The least direct gap lies at the zone-boundary point k = (0, 0.5, 0.5). Here k is in the reciprocal axes of the conventional cell."]}, "run_times": {"relaxation_and_ground_state": ["The learned potential PET-MAD, first guess at the structure, which DFT may not use (72 atoms): 11 s on 4 vCPUs (AMD EPYC).", "r²SCAN single point, 2 runs (72 atoms): 30 s (28 k-points) and 45 s (8 k-points, spin-polarised) on 16 vCPUs (Intel Xeon).", "r²SCAN relaxation (72 atoms, 8 k-points, 5 steps): 24 s on 16 vCPUs (AMD EPYC).", "r²SCAN single point with band energies, 2 runs (72 atoms, 8 k-points): 33 s (bands at 21 k-points) and 44 s (bands at 27 k-points) on 16 vCPUs.", "Together these used 48 vCPU-minutes."]}}